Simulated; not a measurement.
{"formula": "BaScF5", "space_group": "C2/c", "property": "Seebeck coefficient against doping and temperature", "of": {"carriers": "holes"}, "method": {"name": "Boltzmann equation at a constant relaxation time, on HSE06's bands with spin–orbit coupling, as our own script fitted them to its levels and r²SCAN's", "program": "The DFT code and BoltzTraP2 26.3.1", "known_error": "In our only tests with gaps over 1 eV in r²SCAN, on three oxides and TiCoSb, whose gaps reach 2.2 eV, it fell short of all 14 measured coefficients, typically by a third."}, "notes": ["BoltzTraP2 interpolated the bands from 84 k-points that symmetry leaves distinct, and misses further points near the edges by about 2 meV.", "Each mass is that of one parabolic band with as many holes and the same conductivity or Seebeck coefficient.", "The values without an axis are for grains of all orientations side by side. In so low a symmetry the axes are the conductivity's principal ones, which are found anew at each doping and temperature.", "While one sign of carrier conducts, the coefficient depends on how the relaxation time changes with energy, and not on its length. The second set of values has scattering in proportion to the density of states, which in doped crystals missed measurements by more, nearly always falling short, and sometimes had the wrong sign.", "Doping only moves the Fermi level in the static crystal's bands, which is crude at 10²¹ per cm³. Phonon drag and polarons are left out, and whether the crystal can be so doped or so heated isn't calculated.", "The remaining notes are on the crystal's structure and ground state.", "The gap of a halide in r²SCAN is typically 25 to 35% too narrow, by our tests."], "caution": "Some of these results are doubtful; see the notes after them.", "values": {"net_doping_per_cm3": [1e+18, 1e+19, 1e+20, 1e+21], "seebeck_coefficient_microvolt_per_K": {"300 K": [802, 604, 405, 208], "600 K": [874, 675, 477, 280], "900 K": [921, 723, 524, 327]}, "seebeck_coefficient_with_scattering_by_density_of_states_microvolt_per_K": {"300 K": [738, 539, 343, 157], "600 K": [845, 646, 448, 255], "900 K": [917, 719, 521, 326]}, "seebeck_coefficient_by_axis_microvolt_per_K": {"best conducting": {"300 K": [791, 592, 394, 196], "600 K": [862, 664, 465, 268], "900 K": [910, 711, 513, 316]}, "second": {"300 K": [841, 642, 444, 247], "600 K": [910, 712, 513, 316], "900 K": [952, 754, 556, 358]}, "third": {"300 K": [797, 599, 400, 202], "600 K": [848, 650, 451, 252], "900 K": [882, 684, 486, 287]}}, "conductivity_over_relaxation_time_1e18_per_ohm_m_s": {"300 K": [0.0021, 0.021, 0.21, 1.9], "600 K": [0.0012, 0.012, 0.12, 1.1], "900 K": [0.00092, 0.0092, 0.092, 0.9]}, "conductivity_over_relaxation_time_by_axis_1e18_per_ohm_m_s": {"best conducting": {"300 K": [0.0042, 0.042, 0.41, 3.7], "600 K": [0.0022, 0.022, 0.22, 2.0], "900 K": [0.0016, 0.016, 0.16, 1.5]}, "second": {"300 K": [0.0013, 0.013, 0.13, 1.3], "600 K": [0.001, 0.01, 0.1, 0.99], "900 K": [0.00091, 0.0091, 0.091, 0.9]}, "third": {"300 K": [0.00085, 0.0085, 0.084, 0.77], "600 K": [0.00043, 0.0043, 0.043, 0.4], "900 K": [0.00028, 0.0028, 0.028, 0.27]}}, "fermi_level_below_the_valence_band_top_eV": {"300 K": [-0.19, -0.13, -0.07, -0.01], "600 K": [-0.44, -0.32, -0.2, -0.08], "900 K": [-0.7, -0.52, -0.34, -0.16]}, "conductivity_mass_in_electron_masses": {"300 K": [13, 13, 13, 15], "600 K": [23, 23, 23, 25], "900 K": [31, 31, 31, 31]}, "seebeck_mass_in_electron_masses": {"300 K": [11, 11, 11, 10], "600 K": [9.5, 9.5, 9.5, 9.3], "900 K": [9.1, 9.1, 9.1, 9.1]}, "highest_power_factor_over_relaxation_time_1e10_W_per_m_K2_s": {"300 K": 8.3, "600 K": 9.0, "900 K": 9.6}, "doping_at_that_power_factor_per_cm3": {"300 K": 1e+21, "600 K": 1e+21, "900 K": 1e+21}, "seebeck_coefficient_at_that_power_factor_microvolt_per_K": {"300 K": 208, "600 K": 280, "900 K": 327}, "gap_of_these_bands_eV": 8.37}, "structure": {"cell": {"a": 4.478, "b": 15.321, "c": 5.557, "beta": 91.59}, "sites": [["Ba", "4e", 0, 0.1666, 0.25], ["Sc", "4e", 0, 0.4272, 0.25], ["F", "4e", 0, 0.8793, 0.25], ["F", "8f", 0.0099, 0.3236, 0.0133], ["F", "8f", 0.2283, 0.4751, 0.5822]], "relaxed_in": "r²SCAN", "starting_structure": "a guess, made by putting other elements into another crystal's structure, and relaxing or resizing it with learned potentials"}, "ground_state": {"method": "r²SCAN", "program": "dft", "energy_above_hull_meV_per_atom": 32, "magnetic_order": "none"}, "notes_on_the_results": {"notes": ["The holes are so heavy that they may hop rather than move in bands, which the calculation assumes.", "The bands are r²SCAN's, corrected by a fit to HSE06's own levels at 45 k-points. Near the edges the fit misses a point that is left out of it by about 3 meV, on average.", "The bands have a gap of 8.37 eV, against a gap of 6.57 eV in r²SCAN with spin–orbit coupling.", "Within 0.3 eV of their top, the valence bands have maxima at Γ (one valley), at the zone-boundary point k = (0.5, 0.5, 0) (one valley, 0.01 eV lower), at Γ (one valley, 0.08 eV lower), at the zone-boundary point k = (0.5, 0.5, −0.5) (one valley, 0.09 eV lower) and further off at other points. Here k is in the reciprocal axes of the conventional cell. Valleys with a barrier of under 15 meV between them count as one.", "The highest power factor is sought among the dopings of 10¹⁷ to 10²¹ per cm³ that give the coefficient the carriers' own sign, and leave the Fermi level within 0.5 eV of the gap. At 300, 600 and 900 K it is still rising at one of those limits."]}, "run_times": {"this_property": ["r²SCAN+SOC single point with band energies, 4 runs (14 atoms, 48 k-points): from 11 s (bands at 4 k-points) to 31 s (bands at 74 k-points) on 16 vCPUs (Intel Xeon), summing to 78 s.", "Gaussian-process model of a hybrid's correction to the bands, 3 runs: 1 to 2 s each on 4 vCPUs (AMD EPYC), summing to 5 s.", "HSE06+SOC single point with band energies, 2 runs (14 atoms, 36 k-points, light settings): 2.4 min (bands at 12 k-points) and 2.8 min (bands at 18 k-points) on 16 vCPUs (Intel Xeon).", "BoltzTraP2, band interpolation and Boltzmann transport (14 atoms, 19 bands, 84 irreducible k-points): 8 s on 4 vCPUs (AMD EPYC).", "BoltzTraP2, band interpolation and search for valleys (14 atoms, 19 bands, 84 irreducible k-points): 3 s on 4 vCPUs (AMD EPYC).", "Together these used 1.8 vCPU-hours."]}}